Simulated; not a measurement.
{"formula": "NiPd6Zn5", "space_group": "Cmmm", "property": "relaxed structure and formation energy", "method": {"name": "r²SCAN", "program": "dft", "known_error": "On magnetic metals in our tests, it missed measured formation enthalpies by 0.08 eV per atom and volumes by 2% on average. Its competing phases and elements may have used any of our builds. Put on one zero, their energies agreed within 0.13 meV per atom in nine of ten, but about one magnetic run in fifty ended in another state."}, "notes": ["A learned potential took the relaxation's first steps, and DFT finished it. No distortion of lower symmetry was looked for, except any that an order of spins or orbitals brings, so the crystal may be unstable against one.", "The hull is built from a list of measured and predicted phases of these elements, in the same method. Most of those were relaxed by a learned potential and then loosely by DFT, which in a few left the potential's cell as it was.", "In our tests the cohesive energies of 22 transition metals missed by 0.4 eV per atom on average, and a compound carries its elements' errors in proportion.", "The states at the Fermi level are averaged over about 0.1 eV.", "A label such as Pd1 counts that element's sites, in the structure's order.", "The formation energy is relative to ferromagnetic fcc Ni, fcc Pd (ferromagnetic in r²SCAN, unlike the real metal; the moments lower that metal by about 10 meV per Pd atom) and hcp Zn.", "Our list of phases has no other structure of this formula, so none was compared.", "r²SCAN can give a metal moments that are too large, or that the real one lacks, and can choose the wrong order."], "values": {"formation_energy_eV_per_atom": -0.5, "energy_above_hull_meV_per_atom": 18, "cohesive_energy_eV_per_atom": 3.55, "band_gap_eV": 0.0, "states_at_fermi_level_per_eV_per_atom": 0.32, "unenhanced_sommerfeld_coefficient_mJ_per_K2_per_mol_of_atoms": 0.75, "density_g_per_cm3": 10.31, "volume_Å3_per_atom": 13.74, "magnetic_order": "antiferromagnetic", "kind_of_order_is_decided_in_this_method": true, "net_moment_μB_per_formula_unit": 0.0, "dimensions_of_bonding": 3, "is_polar": false, "nearest_neighbours_Å": {"Pd–Zn": 2.58, "Ni–Pd": 2.62}, "neighbours": {"Ni": "8 Pd (4 at 2.62 and 4 at 2.64 Å) and 4 Zn at 2.84 Å [cuboctahedron]", "Pd1": "6 Zn (2 at 2.58 and 4 at 2.61 Å), 2 Ni at 2.64 Å and 4 Pd at 2.89 Å", "Pd2": "7 Zn at 2.62 to 2.67 Å, 1 Ni at 2.62 Å and 4 Pd (2 at 2.88 and 2 at 2.89 Å)", "Zn1": "8 Pd (4 at 2.61 and 4 at 2.64 Å) and 4 Zn at 2.89 Å", "Zn2": "8 Pd (2 at 2.58, 4 at 2.62 and 2 at 2.67 Å), 2 Ni at 2.84 Å and 2 Zn at 3.00 Å", "Zn3": "8 Pd (2 at 2.61 and 6 at 2.63 Å) and 4 Zn at 2.89 Å"}, "lowest_mixture_of_other_formulas": [{"formula": "PdZn", "space_group": "P4/mmm", "share_of_atoms": 0.583, "formation_energy_eV_per_atom": -0.596, "structure_is_from": "the Materials Project"}, {"formula": "Pd5Zn3", "space_group": "Pbam", "share_of_atoms": 0.333, "formation_energy_eV_per_atom": -0.512, "structure_is_by_analogy": true}, {"formula": "Ni", "share_of_atoms": 0.083}], "energy_above_that_mixture_meV_per_atom": 18}, "structure": {"cell": {"a": 4.085, "b": 12.261, "c": 6.586}, "sites": [["Ni", "2a", 0, 0, 0], ["Pd", "4l", 0, 0.5, 0.2534], ["Pd", "8n", 0, 0.1671, 0.2481], ["Zn", "2d", 0, 0, 0.5], ["Zn", "4i", 0, 0.3394, 0], ["Zn", "4j", 0, 0.3334, 0.5]], "relaxed_in": "r²SCAN", "before_relaxation": {"source": "a calculated one from the Alexandria database", "space_group": "Cmmm", "cell": {"a": 4.123, "b": 12.369, "c": 6.725}, "sites": [["Ni", "2a", 0, 0, 0], ["Pd", "4l", 0, 0.5, 0.2545], ["Pd", "8n", 0, 0.1672, 0.2477], ["Zn", "2d", 0, 0, 0.5], ["Zn", "4i", 0, 0.341, 0], ["Zn", "4j", 0, 0.3332, 0.5]]}}, "notes_on_the_results": {"notes": ["The relaxed crystal is itself among the listed phases, one from Alexandria."]}, "run_times": {"relaxation_and_ground_state": ["The learned potential PET-OMat, first guess at the structure, which DFT may not use (12 atoms): 9 s on 4 vCPUs (AMD EPYC).", "r²SCAN single point, 3 runs (12 atoms): from 15 s (192 k-points, light settings) to 28 s (192 k-points, spin-polarised, light settings) on 4 vCPUs (AMD EPYC), summing to 61 s.", "r²SCAN single point, 7 runs (spin-polarised): from 18 s (24 atoms, 96 k-points, light settings) to 54 s (24 atoms, 288 k-points) on 16 vCPUs (AMD EPYC), summing to 3.4 min.", "r²SCAN relaxation, 2 runs (spin-polarised): 24 s (12 atoms, 216 k-points, 5 steps) and 73 s (24 atoms, 288 k-points, 4 steps) on 16 vCPUs (AMD EPYC).", "r²SCAN single point (24 atoms, 288 k-points, spin-polarised): 8.6 min on 16 vCPUs (AMD EPYC).", "r²SCAN relaxation (24 atoms, 288 k-points, spin-polarised, 5 steps): 9.2 min on 32 vCPUs (AMD EPYC).", "r²SCAN single point with band energies (24 atoms, 288 k-points, bands at 126 k-points, spin-polarised): 1.7 min on 16 vCPUs (AMD EPYC).", "Together these used 9.1 vCPU-hours."]}}